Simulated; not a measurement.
{"formula": "CoNbSe4", "space_group": "Pmn2_1", "property": "one free layer's structure and bands, and the energy to peel it off the crystal", "method": {"name": "r²SCAN+rVV10", "program": "dft", "known_error": "In our tests its exfoliation energies lay within the wide scatter of measurements for three crystals and 35% under the one measurement for a fourth, and of gapless layers only graphene has been compared, whose work function it put 0.3 eV too low."}, "notes": ["The layer's values leave out spin–orbit coupling.", "The shortest contact between the crystal's layers is Se–Se.", "The layer was relaxed with about 14 Å of vacuum between its images, keeping its symmetry, and wasn't tested for distortions or unstable vibrations. Its cell is converged to about 0.3% by its stress, with any steps made between relaxations in fixed cells.", "The space group and the ground state are the bulk crystal's, as are the sizes of the errors in the later notes, though their warnings about the method hold for the layer too."], "caution": "Some of these results are doubtful; see the notes after them.", "structure": {"free_layer": {"layer_group_in_its_standard_setting": "p2_1/m11", "cell": {"a": 3.444, "b": 11.59, "gamma": 90.0}, "columns": ["element", "x", "y", "height_Å"], "atoms": [["Co", 0.75, 0.3648, -0.038], ["Co", 0.25, 0.6352, 0.038], ["Nb", 0.25, 0.152, -0.014], ["Nb", 0.75, 0.848, 0.014], ["Se", 0.25, 0.7773, -1.701], ["Se", 0.25, 0.3115, -1.626], ["Se", 0.75, 0.0435, -1.506], ["Se", 0.75, 0.5434, -1.193], ["Se", 0.25, 0.4566, 1.193], ["Se", 0.25, 0.9565, 1.506], ["Se", 0.75, 0.6885, 1.626], ["Se", 0.75, 0.2227, 1.701]], "relaxed_in": "r²SCAN+rVV10"}, "bulk_crystal": {"cell": {"a": 3.457, "b": 11.63, "c": 12.359}, "sites": [["Co", "2a", 0, 0.0366, 0], ["Co", "2a", 0, 0.2332, 0.4938], ["Nb", "2a", 0, 0.5561, 0.9964], ["Nb", "2a", 0, 0.7523, 0.4983], ["Se", "2a", 0, 0.0548, 0.4009], ["Se", "2a", 0, 0.1793, 0.8597], ["Se", "2a", 0, 0.3583, 0.1178], ["Se", "2a", 0, 0.3755, 0.6345], ["Se", "2a", 0, 0.5543, 0.378], ["Se", "2a", 0, 0.7135, 0.8654], ["Se", "2a", 0, 0.8584, 0.0926], ["Se", "2a", 0, 0.9106, 0.6289]], "relaxed_in": "r²SCAN+rVV10", "starting_structure": "a guess, made by putting other elements into another crystal's structure, and relaxing or resizing it with learned potentials"}}, "values": {"exfoliation_energy_meV_per_Å2": 22.6, "exfoliation_energy_meV_per_atom": 76, "layer_band_gap_eV": 0.0, "layer_states_at_fermi_level_per_eV_per_atom": 0.16, "layer_band_overlap_eV": 0.14, "layer_work_function_eV": 5.34, "layer_magnetic_order": "none", "layer_thickness_between_outermost_nuclei_Å": 3.4, "layer_strain_when_freed_percent": {"least": -0.4, "greatest": -0.3}, "layer_spacing_in_the_crystal_Å": 6.18, "shortest_contact_between_layers_Å": 3.56}, "ground_state": {"method": "r²SCAN+rVV10", "program": "dft", "energy_above_hull_meV_per_atom": 10, "magnetic_order": "none"}, "notes_on_the_results": {"notes": ["The layer's bands overlap only slightly, and the method makes gaps too narrow, so the real layer may have one.", "The remaining notes are on the crystal's structure and ground state.", "The ground state's bands, in r²SCAN+rVV10, touch or overlap only slightly, and that functional can close a real gap."]}, "run_times": {"this_property": ["r²SCAN+rVV10 single point, 12 runs: from 13 s (12 atoms, 80 k-points, cell with vacuum) to 3.9 min (24 atoms, 480 k-points) on 16 vCPUs, summing to 24 min.", "r²SCAN+rVV10 relaxation in a fixed cell, 4 runs (12 atoms, 80 k-points, cell with vacuum): from 19 s to 34 s (both of those: 5 steps) on 16 vCPUs, summing to 93 s.", "r²SCAN+rVV10 single point with band energies, 3 runs (12 atoms, 80 k-points, cell with vacuum): from 23 s (bands at 47 k-points) to 29 s (bands at 111 k-points) on 16 vCPUs, summing to 77 s.", "Together these used 7.0 vCPU-hours."]}}